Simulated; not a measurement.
{"formula": "NiRhP", "space_group": "P4/nmm", "property": "band gap", "method": {"name": "HSE06, without phonons or spin–orbit coupling", "program": "dft", "known_error": "In our tests HSE06 closed several narrow gaps, of up to 0.3 eV, and an optical one of 0.75 eV. A zero can also be false where the real crystal has a lower symmetry."}, "structure": {"origin_choice": 2, "cell": {"a": 3.491, "c": 5.833}, "sites": [["Ni", "2a", 0.75, 0.25, 0], ["Rh", "2c", 0.25, 0.25, 0.3682], ["P", "2c", 0.25, 0.25, 0.753]], "relaxed_in": "r²SCAN", "starting_structure": "a calculated one from the Materials Project"}, "values": {"band_gap_eV": 0.0}, "ground_state": {"method": "r²SCAN", "program": "dft", "energy_above_hull_meV_per_atom": 0, "band_gap_eV": 0.0, "magnetic_order": "none"}, "run_times": {"this_property": ["HSE06 single point with band energies (6 atoms, 216 k-points, bands at 5 k-points): 68 s on 16 vCPUs (AMD EPYC)."]}}